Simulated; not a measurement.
{"formula": "ZnV3O8", "space_group": "Iba2", "property": "vacancy", "of": {"defect": "Zn vacancy", "charge": 0}, "method": {"name": "r²SCAN+U (U = 1 eV on V) supercell, relaxed in a fixed cell", "program": "dft"}, "notes": ["It is in a ferromagnetic supercell of 96 atoms that repeats every 9.6 Å.", "In the compound the chemical potential of Zn is at most its element's, and wherever it is lower, the vacancy costs less by as much.", "Only the neutral defect was calculated, though in a crystal with a gap a charged one may cost less.", "The remaining notes are on the crystal's structure and ground state.", "r²SCAN+U can choose the wrong magnetic order, or give one to a crystal that really has none.", "A U can give moments to a compound with one d electron that really has none, as it does the metal SrVO₃, and VO₂, whose ions really pair."], "caution": "The crystal's structure or ground state is in some doubt; see the notes after the results.", "values": {"formation_energy_with_its_atom_put_in_its_element_eV": 3.79, "element_as": "hcp Zn (space group P6_3/mmc)", "change_of_net_moment_muB": -4.0}, "structure": {"cell": {"a": 9.831, "b": 14.295, "c": 8.417}, "sites": [["Zn", "8c", 0.1723, 0.1561, 0], ["V", "8c", 0.0561, 0.298, 0.6943], ["V", "8c", 0.1591, 0.1505, 0.3836], ["V", "8c", 0.1677, 0.4777, 0.1891], ["O", "8c", 0.0105, 0.1103, 0.4357], ["O", "8c", 0.018, 0.4203, 0.6838], ["O", "8c", 0.0876, 0.2334, 0.2044], ["O", "8c", 0.1449, 0.2624, 0.5316], ["O", "8c", 0.1509, 0.2732, 0.8566], ["O", "8c", 0.2277, 0.4229, 0.0293], ["O", "8c", 0.2247, 0.0814, 0.1997], ["O", "8c", 0.2173, 0.4199, 0.3454]], "relaxed_in": "r²SCAN+U (U = 1 eV on V)", "starting_structure": "a measured one from the Crystallography Open Database"}, "ground_state": {"method": "r²SCAN+U", "program": "dft", "energy_above_hull_meV_per_atom": 0, "magnetic_order": "ferromagnetic", "kind_of_order_is_decided_in_this_method": false}, "notes_on_the_results": {"notes": ["Relaxing moves the nearest atoms: 6 O by 0.09 to 0.25 Å outwards.", "The crystal's gap in r²SCAN+U is 1.59 eV, and the vacancy leaves 4.0 empty states in it, about 1.0 eV above the valence band. Further empty levels lie down to about 0.1 eV under the conduction band, and its filled levels lie up to about 0.2 eV above the valence band.", "If Zn's charge in the crystal is +2, as was assumed, its vacancy leaves two holes. A U can hold them on single atoms, so relaxations were started with them on chosen atoms, and with none chosen. In the lowest, they go mainly to 1 V at 3.2 Å and 1 V at 3.4 Å from the empty site. The moment within those atoms' spheres is 0.0 μB, against 0.7 in the crystal. Every start ended in that state. No start put a lone hole on a single anion. Other placements may be lower.", "A learned potential (PET-OMat) gave DFT its first guess, and found no other low minimum by pushing the atoms around this vacancy. Two further starting structures for DFT had a new bond between two of the vacancy's anions. Those gave no clearly lower form.", "The remaining notes are on the crystal's structure and ground state.", "The magnetic order is undecided, since the lowest states are too close to rank with confidence.", "The gap depends on the order: in r²SCAN+U and on the same k-points, another state, with opposed spins and no net moment, has a gap that is 0.06 eV wider."]}, "run_times": {"this_property": ["The learned potential PET-OMat, relaxations of a supercell with a vacancy (95 atoms, 1 defect position): 4.9 min on 16 vCPUs (Intel Xeon).", "r²SCAN+U relaxation in a fixed cell, 10 runs (9 k-points, spin-polarised): from 3.6 min (96 atoms, 6 steps) to 10 min (95 atoms, 10 steps) on 16 vCPUs, summing to 78 min.", "r²SCAN+U single point, 4 runs (spin-polarised): from 37 s (48 atoms, 18 k-points) to 2.9 min (95 atoms, 18 k-points) on 16 vCPUs (AMD EPYC), summing to 7.1 min.", "Together these used 24 vCPU-hours.", "Its runs, timed or not, include those on the perfect crystal, but not any shared ones behind its element's energy."]}}